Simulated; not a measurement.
{"title": "HF splitting its H–F bond, from starts over Ni and O, on bare NiO(100)", "sort": "an etchant's dissociation", "process": "chemical etching, by neutral molecules or atoms in a vacuum, with no ions, light or solvent", "equation": "the surface + HF(g) → HF (on 1 Ni)", "notation": "A star marks an atom that is bound to the rest of the solid, a dot a dangling bond, and (g) one molecule or atom in the gas.", "surface": "bare NiO(100).", "molecules": ["HF, hydrogen fluoride"], "series": [{"series": "A molecule parts over two of the surface's atoms (the proton's relay: none; the surface: bare NiO(100); the atoms to which its halves are drawn: Ni and O)", "what_changes": "the etchant", "here": "HF"}, {"series": "A molecule parts over two of the surface's atoms (the etchant: HF; the proton's relay: none; the atoms to which its halves are drawn: a cation and O)", "what_changes": "the surface and its site", "here": "bare NiO(100); Ni and O"}], "method": {"slab": "The slab was cut from the bulk crystal, with 3 planes, of which the lowest is held. Its (111) planes of Ni have opposed moments, and the lattice is cubic, at that state's relaxed volume. Its back is bare and relaxed. For this record DFT relaxed all but the 32 held atoms of the slab's 96 (Ni₄₈O₄₈), in a periodic cell of 11.74 by 11.74 Å at 90° (1.38 nm²) that is 20 Å high.", "dft": "Plane-wave PAW DFT, with a cutoff of 570 eV (around which the plane waves fade out), the Γ point alone, Gaussian smearing of 0.01 eV and a dipole correction. Each gas is one molecule in a box, at the same cutoff. Structures were converged on r²SCAN+rVV10's own forces, to 0.03 eV/Å unless a doubt says otherwise, by our optimiser, in which a learned potential only chooses the next point. Each energy is then a single point with a search for lower electronic states, magnetic ones included. The values in HSE06-D3(BJ), rev-vdW-DF2, RPBE and ωB97M-V are such single points on r²SCAN+rVV10's structures, and not those methods' own minima or saddles. RPBE has no dispersion term, so can put a state that dispersion binds, as it does a large adsorbed molecule, far too high.", "search": "Paths were searched with the potential PET-MAD (PET-MAD-S 1.6, learned from r²SCAN without spin), with D3(BJ) added. From 4 choices of reacting atoms it relaxed 128 poses with the bonds half made, tried to climb from 4 of them to saddles, and drove the bonds from 16 other starts, and found 16 paths, repeats included. 2 of the lowest paths were then tried in DFT. The record gives one that runs downhill from the gas if there is one, and otherwise the lowest, preferring those without side reactions. A lower path, or another reaction altogether, may exist. Any barrier between the gas and the path's start wasn't searched for in DFT. Beside those counts, a second search from 24 new starts, with another learned potential, offered DFT one further path.", "warnings": "The optimiser's points go through the program's interface for dynamics, which can warn of a trajectory's energy whenever the search jumps to an unrelated structure. A real change of electronic state at a given structure shows against its single point, and is then listed as a doubt."}, "known_errors": ["This sort of step hasn't been checked against measurements. Where 17 saddles from the same search were set against experiments, mostly for small molecules on silicon and metals, r²SCAN+rVV10's energy from the gas was off by 0.38 eV on average (70% of their mean size), and too low in 16.", "In a random 44 steps with a whole barrier, a harder search from another seed moved that by a mean 0.04 eV (3%), and lowered no highest saddle by over 0.05 eV, but in two it found only a barrier 0.3 or 0.5 eV (5 or 48%) higher. Of eight with a partial or stray path, it lowered one by 1.05 eV (75% of those barriers' mean). Of 11 with no barrier, it gave a saddle in one. ", "Energies are electronic ones, extrapolated to no smearing, with no zero-point, thermal or entropy terms and no spin–orbit coupling. They hold for this slab and coverage, and the slab's size wasn't varied for this case."], "doubts": ["No Hubbard U is applied to Ni.", "Some of these results are doubtful; see the notes after them."], "reacting_bonds": {"mechanism_searched": "The molecule's F is drawn towards Ni, but may end elsewhere. Its H is drawn towards O, but may end elsewhere.", "site_and_mechanism": "over two bonded atoms", "bonds_to_break": ["F97–H98"], "pairs_that_the_search_drew_together": ["Ni65–F97", "O81–H98"]}, "outcome": "No saddle was found, and the barrier is unknown. The path's start and end are nearly one structure, at -0.72 eV from the reactants apart, and the way there wasn't calculated.", "values": [{"quantity": "barrier", "definition": "No saddle was found, in r²SCAN+rVV10. The other methods didn't test that.", "eV": null}, {"quantity": "reaction energy", "definition": "The energy of the path's end less that of the reactants apart. It's negative where the step releases energy. The product is the minimum in which this path ends, and may not be the lowest.", "eV": null, "withheld_because": ["The path's end isn't the equation's product, since F97–H98 formed again as it relaxed."]}, {"quantity": "reaction energy to the lowest product found", "definition": "The energy of the same bond's splitting, to the lowest product of a separate search over sites and conformers, which a learned potential proposed and DFT relaxed. No path to that product was calculated. This case's series take this value. Its route or site: over two bonded atoms. In it Ni65 is bonded to F97, O96, O93, O84 and O49; O81 is bonded to H98, Ni74, Ni73 and Ni66; F97 is bonded to Ni65; H98 is bonded to O81.", "eV": {"r²SCAN+rVV10": -0.73, "HSE06-D3(BJ)": -0.65, "rev-vdW-DF2": -0.51, "RPBE": -0.13, "ωB97M-V": -0.64}, "agreement": "The slab's 4 methods with dispersion agree on the sign, and span 0.22 eV, or 30% of r²SCAN+rVV10's value. RPBE, without dispersion, has the same sign as r²SCAN+rVV10."}], "notes": ["DFT's first path began at -0.72 eV from the reactants apart in r²SCAN+rVV10, had no saddle, and left the barrier unknown. It then tried the proposed paths that have saddles. That gave a path whose saddles and end reach -0.71 eV, and whose end, which may be no minimum or may have reacted further, lies at -0.71 eV. It was less sound or not clearly better, so this record gives the first. The first's end lies at -0.72 eV.", "HSE06-D3(BJ)'s values are less sure, since the program warned of the surface before the step and the path's end (dispersion reference change).", "D3's coefficients for Ni switch near these structures, by a step of about 0.05 eV for each such atom, so HSE06-D3(BJ)'s values, and any that build on them, are less sure."], "states": {"about": "All of these are r²SCAN+rVV10's, unless a key names another method. An atom's number is its place in the cell, and a bonded neighbour is any atom within about 1.3 times the sum of the covalent radii, which at a saddle can be a mere contact. Stiff vibrations are the harmonic ones above 1300 cm⁻¹, of the atoms around the reacting bonds alone. Atoms' moments are Hirshfeld's. A slab's gap and edges are those of the whole thin slab at its k-points, surface states and underside included, so they aren't the material's own. Where a molecule has no bound empty level, its LUMO is a state of its box. The dipole is the whole cell's, and is positive where its positive end is on top.", "in_order": [{"state": "the surface before the step", "is": "a minimum", "bonded_neighbours_Å": {"Ni65": "O49 2.04, O93 2.07, O96 2.07, O84 2.08, O81 2.08", "O81": "Ni33 2.06, Ni73 2.07, Ni74 2.07, Ni66 2.08, Ni65 2.08"}, "bader_charges_e": {"Ni65": 1.25, "O81": -1.25}, "moments_muB": {"cell": 0.0, "Ni1": 1.6, "Ni2": 1.6, "Ni3": 1.6, "Ni4": 1.6}, "gap_eV": {"r²SCAN+rVV10": 1.88, "HSE06-D3(BJ)": 3.6}, "band_edges_from_the_vacuum_eV": {"r²SCAN+rVV10": {"highest_filled": -4.78, "lowest_empty": -2.9}, "HSE06-D3(BJ)": {"highest_filled": -5.6, "lowest_empty": -2.0}}, "dipole_e_Å": 0.0}, {"state": "the arriving gas", "is": "a molecule of HF", "lengths_Å": {"F97–H98": 0.92}, "stiff_vibrations_per_cm": [4095], "bonded_neighbours_Å": {"F97": "H98 0.92", "H98": "F97 0.92"}, "bader_charges_e": {"F97": -0.72, "H98": 0.72}, "homo_lumo_gap_eV": {"r²SCAN+rVV10": 9.73, "HSE06-D3(BJ)": 10.74}}, {"state": "the path's end", "is": "a minimum", "lengths_Å": {"F97–H98": 1.05, "Ni65–F97": 2.16, "O81–H98": 1.36}, "stiff_vibrations_per_cm": [1914], "bonded_neighbours_Å": {"Ni65": "O96 2.05, O49 2.08, O93 2.09, O84 2.09, O81 2.21, F97 2.16", "O81": "Ni74 2.05, Ni73 2.11, Ni66 2.12, Ni33 2.16, Ni65 2.21", "F97": "H98 1.05, Ni65 2.16", "H98": "F97 1.05"}, "bader_charges_e": {"Ni65": 1.29, "O81": -1.29, "F97": -0.77, "H98": 0.68, "sum over the atoms from the gas": -0.08}, "moments_muB": {"cell": 0.0, "Ni1": 1.61, "Ni2": 1.6, "Ni3": 1.6, "Ni4": 1.6}, "gap_eV": {"r²SCAN+rVV10": 1.88, "HSE06-D3(BJ)": 3.63}, "dipole_e_Å": -0.27}]}, "structures": {"about": "Positions in Å of the reacting groups and the atoms that hold them, with the vacuum along +z. The minima and saddles are r²SCAN+rVV10's. The slab is periodic in its plane, so two bonded atoms may be printed a cell apart.", "the path's end": "Ni33 13.19 13.20 8.06; O49 11.73 11.74 8.08; Ni65 11.68 11.70 10.15; Ni66 11.69 14.70 10.10; Ni73 14.68 11.71 10.10; Ni74 14.68 14.70 10.11; O81 13.24 13.25 10.22; O84 13.20 10.26 10.09; O93 10.25 13.22 10.09; O96 10.23 10.25 10.11; F97 12.27 12.28 12.14; H98 12.82 12.84 11.44"}, "notes_on_the_results": {"doubts": ["The program warned of the lowest product in HSE06-D3(BJ) (dispersion reference change)."]}, "run_times": ["search for the step's paths with the learned potential PET-MAD and D3(BJ) (98 atoms): 1,062 s on 16 vCPUs (AMD EPYC).", "starts for a second search with the learned potential PET-MAD and D3(BJ) (98 atoms): 191 s on 8 vCPUs (AMD EPYC).", "searches for saddles and their ends with a learned potential, and not DFT (98 atoms): 7 s on one shared H100.", "single points on a second search's paths with the learned potential PET-MAD and D3(BJ) (98 atoms): 44 s on 4 vCPUs (AMD EPYC).", "r²SCAN+rVV10 relaxation, with the learned potential PET-MAD choosing the steps, 3 runs (96 to 98 atoms): 233 to 316 s each on 16 vCPUs (AMD EPYC, Intel Xeon).", "r²SCAN+rVV10 single point, with a search for lower electronic states, 5 runs (96 to 98 atoms): 457 to 1,031 s each on 16 vCPUs (AMD EPYC, AMD EPYC 9755, Intel Xeon).", "r²SCAN+rVV10 relaxation of a molecule in the DFT code, with the learned potential PET-MAD choosing the steps (2 atoms): 11 s on 8 vCPUs (AMD EPYC).", "r²SCAN+rVV10 single point of a molecule in the DFT code, with a search for lower electronic states (2 atoms): 17 s on 8 vCPUs (AMD EPYC).", "r²SCAN+rVV10 search for saddles and their ends in the DFT code, with the learned potential PET-MAD choosing the steps, 2 runs (98 atoms): 1,090 to 1,946 s each on 16 vCPUs (AMD EPYC, Intel Xeon).", "search for the lowest product with the learned potential PET-MAD and D3(BJ) (98 atoms): 178 s on 16 vCPUs (Intel Xeon).", "rev-vdW-DF2 single point, with a search for lower electronic states, 4 runs (96 to 98 atoms): 348 to 494 s each on 16 vCPUs (AMD EPYC, Intel Xeon).", "RPBE single point, with a search for lower electronic states, 4 runs (96 to 98 atoms): 198 to 403 s each on 16 vCPUs (AMD EPYC, AMD EPYC 9755).", "HSE06-D3(BJ) single point, with a search for lower electronic states (98 atoms): 20 s on one H100.", "ωB97M-V single point, with a search for lower electronic states (98 atoms): 48 s on one H100.", "rev-vdW-DF2 single point of a molecule in the DFT code, with a search for lower electronic states (2 atoms): 9 s on 8 vCPUs (AMD EPYC).", "RPBE single point of a molecule in the DFT code, with a search for lower electronic states (2 atoms): 6 s on 8 vCPUs (AMD EPYC).", "HSE06-D3(BJ) single point of a molecule in the DFT code, with a search for lower electronic states (2 atoms): 12 s on 8 vCPUs (AMD EPYC).", "ωB97M-V single point of a molecule in the DFT code, with a search for lower electronic states (2 atoms): 30 s on 8 vCPUs (AMD EPYC).", "HSE06-D3(BJ) single point, with a search for lower electronic states, 3 runs (96 to 98 atoms): 19 to 26 s each on one H200.", "ωB97M-V single point, with a search for lower electronic states, 3 runs (96 to 98 atoms): 42 to 60 s each on one H200.", "r²SCAN+rVV10 force constants by finite differences in the DFT code, 4 runs (96 to 98 atoms): 1,238 to 2,106 s each on 16 vCPUs (AMD EPYC, Intel Xeon).", "r²SCAN+rVV10 force constants by finite differences in the DFT code (2 atoms): 25 s on 8 vCPUs (AMD EPYC)."]}